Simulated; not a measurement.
{"formula": "C9H15F3O3", "space_group": "P6_3", "property": "refractive index and optical absorption", "method": {"name": "r²SCAN+rVV10 by independent particles, moved to HSE06's gap, without excitons, local fields, phonons or spin–orbit coupling", "program": "dft", "known_error": "In our tests on three crystals of molecules or rare-gas atoms the refractive index was 6 to 9% too high, partly because their relaxed cells are denser than the measured ones."}, "notes": ["The onsets rest on HSE06's gap, which is too narrow in such crystals, and leave out excitons, which lower a real edge and so take back much of that error, or reverse it. In our two tests, that gap lay 0.3 and 0.4 eV above the measured edge of absorption.", "The remaining notes are on the crystal's structure and ground state.", "In a crystal of molecules, the gap in r²SCAN+rVV10 was typically 35 to 45% narrower than by G₀W₀ in our tests."], "values": {"refractive_index_at_long_wavelengths": 1.52, "electronic_permittivity": 2.31, "refractive_index_at_589_nm": 1.53, "birefringence_at_long_wavelengths": 0.001, "birefringence_at_589_nm": 0.001, "abbe_number": 81, "onset_of_direct_absorption_at_1_per_μm_eV": 6.91, "onset_above_band_gap_eV": 0.45, "onset_of_direct_absorption_at_10_per_μm_eV": 8.6, "direct_absorption_at_589_nm_per_μm": 0, "efficiency_of_an_ideal_solar_cell_0.5_μm_thick_by_direct_absorption_percent": 0.0}, "structure": {"cell": {"a": 11.264, "c": 4.58}, "sites": [["C", "6c", 0.0631, 0.2955, 0], ["C", "6c", 0.1828, 0.5942, 0.1128], ["C", "6c", 0.2565, 0.5178, 0.0209], ["H", "6c", -0.0157, 0.3167, 0.0817], ["H", "6c", 0.0345, 0.1907, 0.0592], ["H", "6c", 0.0678, 0.3058, 0.7618], ["H", "6c", 0.0799, 0.5465, 0.0186], ["H", "6c", 0.2564, 0.5173, 0.7808], ["O", "6c", 0.1894, 0.8069, 0.1287], ["F", "6c", 0.1637, 0.5836, 0.4176]], "relaxed_in": "r²SCAN+rVV10", "starting_structure": "a measured one from the Crystallography Open Database"}, "ground_state": {"method": "r²SCAN+rVV10", "program": "dft", "energy_above_hull_meV_per_atom": 264, "magnetic_order": "none"}, "notes_on_the_results": {"notes": ["Every transition is moved up by 1.19 eV, which makes the least direct gap 6.63 eV, as in HSE06. The band gap in HSE06 is 6.46 eV, and without phonons nothing is absorbed between the two.", "The transition across r²SCAN+rVV10's least direct gap, at Γ, is weak: its Kane energy 2|p|²/m is 0.09 eV, as a mean over polarisations (0.00 across c and 0.26 along c). No transition at that point up to 3.0 eV higher has a mean Kane energy of 1 eV.", "Some polarisation reaches 1 per μm at 6.74 eV, and at 7.10 eV all of them do, a spread of 0.36 eV. By axis, it is first reached at 7.10 eV across c and 6.74 eV along c. In between, the strongest absorption falls back to 1.8 per μm, at 7.03 eV.", "Up to 14 eV, the mean ε₂, smoothed by 0.1 eV, has a peak of 2.7 at 12.4 eV.", "The remaining notes are on the crystal's structure and ground state.", "Its volume ends 6% smaller than in the measured structure from which it began. The calculation leaves out thermal and zero-point expansion."]}, "run_times": {"this_property": ["HSE06 single point with band energies (60 atoms, 16 k-points, bands at 2 k-points): 46 s on 16 vCPUs (AMD EPYC).", "r²SCAN+rVV10 single point with independent-particle optics (60 atoms, 54 k-points, 222 bands, k·p interpolation between the k-points): 30 s on 16 vCPUs (AMD EPYC).", "r²SCAN+rVV10 single point with independent-particle optics (60 atoms, 54 k-points, 1 k-point for the optics, 92 empty bands): 30 s on 16 vCPUs (AMD EPYC).", "Together these used 28 vCPU-minutes."]}}